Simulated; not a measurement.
{"formula": "FrLiSnF6", "space_group": "P312", "property": "refractive index and optical absorption", "method": {"name": "r²SCAN by independent particles, moved to HSE06's gap, without excitons, local fields, phonons or spin–orbit coupling", "program": "dft", "known_error": "In our tests on 54 crystals with direct gaps over 1.2 eV, it missed the refractive index measured below the gap by 3% on average, while Abbe numbers were about a quarter too high, and absorption near the edge was often only half the measured."}, "notes": ["The onsets rest on HSE06's gap, which is too narrow in such halides, and leave out excitons, which lower a real edge and so take back part of that error. In our tests on five, that gap lay from 1.5 eV under the measured edge of absorption to 0.3 above it.", "The remaining notes are on the crystal's structure and ground state.", "Nearly all the compounds of Fr from which the hull is built are copies of like elements' compounds, so a missing competing phase is likelier than usual.", "The gap of a halide in r²SCAN is typically 25 to 35% too narrow, by our tests.", "With spin–orbit coupling a gap in r²SCAN is usually too narrow, so it needn't be nearer the real one than the gap without."], "caution": "Some of these results are doubtful; see the notes after them.", "values": {"refractive_index_at_long_wavelengths": 1.43, "electronic_permittivity": 2.04, "refractive_index_at_589_nm": 1.43, "refractive_index_at_589_nm_by_polarisation": {"across c": 1.44, "along c": 1.43}, "birefringence_at_long_wavelengths": 0.002, "birefringence_at_589_nm": 0.002, "abbe_number": 82, "onset_of_direct_absorption_at_1_per_μm_eV": 7.55, "onset_above_band_gap_eV": 0.16, "onset_of_direct_absorption_at_10_per_μm_eV": 8.24, "direct_absorption_at_589_nm_per_μm": 0, "efficiency_of_an_ideal_solar_cell_0.5_μm_thick_by_direct_absorption_percent": 0.0}, "structure": {"cell": {"a": 5.381, "c": 6.751}, "sites": [["Fr", "1a", 0, 0, 0], ["Li", "1d", "1/3", "2/3", 0.5], ["Sn", "1f", "2/3", "1/3", 0.5], ["F", "6l", 0.3888, 0.0107, 0.6661]], "relaxed_in": "r²SCAN", "starting_structure": "a guess, made by putting other elements into another crystal's structure, with its cell estimated from like compounds, by learned potentials and a fit to DFT's volumes"}, "ground_state": {"method": "r²SCAN", "program": "dft", "energy_above_hull_meV_per_atom": 30, "magnetic_order": "none"}, "notes_on_the_results": {"notes": ["Every transition is moved up by 1.22 eV, which makes the least direct gap 7.47 eV, as in HSE06. The band gap in HSE06 is 7.39 eV, and without phonons nothing is absorbed between the two.", "The transition across r²SCAN's least direct gap, at Γ, is allowed: its Kane energy 2|p|²/m is 1.08 eV, as a mean over polarisations (0.00 across c and 3.2 along c).", "Some polarisation reaches 1 per μm at 7.48 eV, and at 7.89 eV all of them do, a spread of 0.41 eV. By axis, it is first reached at 7.89 eV across c and 7.48 eV along c.", "Up to 14 eV, the mean ε₂, smoothed by 0.1 eV, has peaks of 1.1 at 9.2 eV, 1.1 at 11.1 eV and 2.2 at 13.1 eV.", "Spin–orbit coupling, which is left out, narrows the least direct gap by 0.47 eV, and may move the onsets by as much."]}, "run_times": {"this_property": ["HSE06 single point with band energies (9 atoms, 48 k-points, bands at 4 k-points): 23 s on 16 vCPUs (Intel Xeon).", "r²SCAN single point with independent-particle optics, 2 runs (9 atoms, 108 k-points): 19 s (1 k-point for the optics, 23 empty bands) and 9.0 min (37 empty bands, k·p interpolation between the k-points) on 4 vCPUs (Intel Xeon).", "Together these used 43 vCPU-minutes."]}}